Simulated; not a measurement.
{"formula": "Ba2Pt", "space_group": "Fm-3m", "property": "Bader charges", "method": {"name": "r²SCAN, with Bader's analysis of the density", "program": "our DFT code", "known_error": "In our tests on over 100 crystals, our DFT code's and VASP's mean charges of an element differed by 0.01 e in the median, and by about 0.3 e at most, in perchlorates, where our DFT code's match a calculation with all the electrons."}, "notes": ["A Bader charge is not an oxidation state: in a salt it's usually smaller, and in an alloy it also counts how the atoms share the space.", "Our own script averages the atoms' charges, and gives any maximum of the density on a bond between two like atoms of a non-metal or metalloid to those atoms.", "Electrons between the atoms, as in an electride, count as an atom's unless the density has a maximum there.", "The values leave out spin–orbit coupling."], "values": {"mean_charges_e": {"Ba": 1.03, "Pt": -2.06}, "mean_basin_volumes_Å3": {"Ba": 32.7, "Pt": 47.0}}, "structure": {"cell": {"a": 7.66}, "sites": [["Ba", "8c", 0.25, 0.25, 0.25], ["Pt", "4a", 0, 0, 0]], "relaxed_in": "r²SCAN", "starting_structure": "a calculated one from the Alexandria database"}, "ground_state": {"method": "r²SCAN", "program": "our DFT code", "energy_above_hull_meV_per_atom": 36, "magnetic_order": "none"}, "notes_on_the_results": {"notes": ["The remaining notes are on the crystal's structure and ground state.", "The crystal lies 36 meV per atom above another structure of this formula, one from Alexandria in space group R-3m."]}, "run_times": {"this_property": ["Our DFT code, r²SCAN single point with Bader charges (3 atoms, 12×12×12 k-mesh): 5 s on 4 vCPUs (AMD EPYC)."]}}